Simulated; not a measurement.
{"formula": "CaAl2Si2O8", "space_group": "P-1", "property": "electric field gradients and quadrupole couplings", "method": {"name": "r²SCAN", "program": "dft", "known_error": "In our tests on 74 crystals, 83 quadrupole couplings of various elements lay typically 10% from the measured ones, and within 25% four times in five, though small ones can be far off."}, "notes": ["The gradients are for atoms at rest. Vzz is the tensor's principal value of largest size. A coupling is the size of eQVzz/h, for the isotope's tabulated quadrupole moment Q (Stone, IAEA, INDC(NDS)-0833, 2021). A site's number counts its element's sites in the structure's order.", "The remaining notes are on the crystal's structure and ground state.", "A crystal with this formula and space group has been made, but this one began from another, predicted structure, and needn't have the same arrangement of atoms.", "The gap in r²SCAN is typically 20 to 30% too narrow, by our tests."], "caution": "Some of these results are doubtful; see the notes after them.", "values": {"sites": {"Ca": {"Vzz_1e21_V_per_m2": 5.13, "asymmetry": 0.15, "isotope": "43Ca", "quadrupole_coupling_size_MHz": 5.06, "highest_NQR_line_MHz": 1.08}, "Al1": {"Vzz_1e21_V_per_m2": -2.03, "asymmetry": 0.88, "Vzz_axis": "at 43° to its shortest bond (to O)", "isotope": "27Al", "quadrupole_coupling_size_MHz": 7.19, "highest_NQR_line_MHz": 1.94}, "Al2": {"Vzz_1e21_V_per_m2": 1.89, "asymmetry": 0.1, "Vzz_axis": "at 87° to its shortest bond (to O)", "isotope": "27Al", "quadrupole_coupling_size_MHz": 6.71, "highest_NQR_line_MHz": 2.01}, "Si1": {"Vzz_1e21_V_per_m2": 1.86, "asymmetry": 0.57}, "Si2": {"Vzz_1e21_V_per_m2": 2.28, "asymmetry": 0.77}, "O1": {"Vzz_1e21_V_per_m2": 5.73, "asymmetry": 0.36, "isotope": "17O", "quadrupole_coupling_size_MHz": 3.54, "highest_NQR_line_MHz": 1.04}, "O2": {"Vzz_1e21_V_per_m2": 2.81, "asymmetry": 0.94, "isotope": "17O", "quadrupole_coupling_size_MHz": 1.74, "highest_NQR_line_MHz": 0.465}, "O3": {"Vzz_1e21_V_per_m2": 5.56, "asymmetry": 0.66, "isotope": "17O", "quadrupole_coupling_size_MHz": 3.44, "highest_NQR_line_MHz": 0.963}, "O4": {"Vzz_1e21_V_per_m2": 9.04, "asymmetry": 0.19, "isotope": "17O", "quadrupole_coupling_size_MHz": 5.59, "highest_NQR_line_MHz": 1.67}, "O5": {"Vzz_1e21_V_per_m2": 5.1, "asymmetry": 0.33, "isotope": "17O", "quadrupole_coupling_size_MHz": 3.16, "highest_NQR_line_MHz": 0.927}, "O6": {"Vzz_1e21_V_per_m2": 6.11, "asymmetry": 0.24, "isotope": "17O", "quadrupole_coupling_size_MHz": 3.78, "highest_NQR_line_MHz": 1.12}, "O7": {"Vzz_1e21_V_per_m2": 5.77, "asymmetry": 0.72, "isotope": "17O", "quadrupole_coupling_size_MHz": 3.57, "highest_NQR_line_MHz": 0.991}, "O8": {"Vzz_1e21_V_per_m2": 6.69, "asymmetry": 0.21, "isotope": "17O", "quadrupole_coupling_size_MHz": 4.14, "highest_NQR_line_MHz": 1.23}}}, "structure": {"cell": {"a": 7.081, "b": 7.599, "c": 7.709, "alpha": 113.82, "beta": 108.28, "gamma": 99.07}, "sites": [["Ca", "2i", 0.1025, 0.253, 0.3264], ["Al", "2i", 0.2104, 0.846, 0.1696], ["Al", "2i", 0.313, 0.581, 0.8048], ["Si", "2i", 0.2346, 0.1789, 0.8017], ["Si", "2i", 0.371, 0.7998, 0.5603], ["O", "2i", 0.0234, 0.1032, 0.8297], ["O", "2i", 0.1594, 0.7087, 0.9085], ["O", "2i", 0.2055, 0.3121, 0.6802], ["O", "2i", 0.2576, 0.9624, 0.6595], ["O", "2i", 0.2759, 0.5975, 0.5733], ["O", "2i", 0.3099, 0.7372, 0.3204], ["O", "2i", 0.3756, 0.1048, 0.3003], ["O", "2i", 0.4274, 0.3123, 0.0242]], "relaxed_in": "r²SCAN", "starting_structure": "a calculated one from the Alexandria database"}, "ground_state": {"method": "r²SCAN", "program": "dft", "energy_above_hull_meV_per_atom": 19, "magnetic_order": "none"}, "notes_on_the_results": {"notes": ["By Löwdin's projections, Al1's p orbital along the axis of Vzz holds 0.40 electrons, and the two across it 0.38 each on average; Al2's p orbital along the axis of Vzz holds 0.37 electrons, and the two across it 0.40 each on average. These counts move charge from anions to cations, so they compare only between sites with like neighbours, and to about 0.03 electron. In our tests an imbalance of under 0.2 electron followed the gradient poorly.", "Where the asymmetry is near 1, Vzz's sign and axis say little.", "The remaining notes are on the crystal's structure and ground state.", "Another structure of this formula, one from the Materials Project in space group P-3c1, lies 19 meV per atom below the crystal."]}, "run_times": {"this_property": ["r²SCAN single point with electric field gradients (26 atoms, 150 k-points): 13 s on 16 vCPUs (AMD EPYC).", "r²SCAN single point (26 atoms, 150 k-points): 19 s on 16 vCPUs (AMD EPYC).", "Together these used 8.5 vCPU-minutes."]}}